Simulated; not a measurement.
{"material": "amorphous SiO₂/largely crystalline HfO₂ with an oxide layer of 75% Pr and 25% Sc", "family": "dipole layers between amorphous silica and largely crystalline hafnia", "design": {"dopant": "Pr", "codopant": "Sc", "share": 25}, "added_cations_1e14_per_cm2": {"Pr": 5.44, "Sc": 1.81}, "method": "Learned potentials made this structure. NEP89 quenched the two films, and PET-MAD relaxed them, and then, with every mass set to 25 u, melted the middle of the stack at 5000 K, held it at 3200 K for 4.5 ps, cooled it to 1400 K in 9 ps and then to 100 K, and relaxed it. r²SCAN in our DFT code at 500 eV (PAW, Γ point, dipole correction) then relaxed it for up to 12 steps, towards 0.12 eV/Å. Atoms tagged 0 stayed where the potentials put them, and those tagged 2 moved as one body. The undoped stacks' and crystalline oxides' values were calculated beforehand in our DFT code, with the same PAW files. A threshold shift is the vacuum step of a blank, which is the same stack with a layer of HfO₂, less this stack's. The learned potential is poor for open 4f shells, so it melted La in place of Pr, and only the DFT relaxation tells the two apart. There Pr is trivalent, with its 4f electrons held in the core, so their levels are left out of the gap.", "check_against_measurements": "This method missed its check: for six elements, differences between mean shifts were 0.32 V off, where 0.25 was allowed and predicting no change gives 0.44. That supports a large change's direction, and not its size. The other quantities are unchecked. No measured shift was compared for Pr. Measured with Sc alone, in other stacks: −0.05 V for a whole film of its oxide, with fixed charge taken out (Adachi et al., ECS Transactions 11(4), 157, 2007).", "limits": "There is no silicon channel, gate metal or fixed charge, and the layer was put at the interface by hand. The potentials have no explicit long-range electrostatics. PET-MAD's energies favour large dipoles more than r²SCAN's do, so it probably exaggerates differences between layers. The slab's free faces can set its gap. The melt's height is fixed by an assumed volume for each oxide, which the added thickness mostly repeats.", "note": "This is one small glass. Its step scatters from glass to glass by 0.6 to 1.2 V, depending on the layer, so only the mean of many is a prediction. A state's shares are as our DFT code divides it among the atoms, and another division would give other shares.", "caution": "Some of these results are doubtful; see the notes after them.", "zero_of_the_shifts": "The blank only adds HfO₂ to HfO₂, which should shift nothing, yet its vacuum step lies 0.26 ± 0.05 V from that of the stack with no layer, for an unknown cause. So the zero of these shifts is unsure by about that much, and those from the blank were mostly more negative than the measured ones.", "threshold_shift_of_all_cells_V": {"mean": -0.651, "standard_error": 0.072, "cells": 128, "mean_from_the_stack_with_no_layer": -0.387}, "r2SCAN": {"vacuum_step_hafnia_less_silica_eV": -1.901, "slab_gap_eV": 4.027, "highest_filled_state_shares": {"Si": 0.02, "O": 0.95, "Hf": 0.02, "Pr": 0.01, "Sc": 0.01}, "lowest_empty_state_shares": {"Si": 0.0, "O": 0.4, "Hf": 0.59, "Pr": 0.01, "Sc": 0.01}, "threshold_shift_V": 0.94, "largest_force_left_eV_per_angstrom": 0.115, "dopants": {"Pr": {"effective_coordination_number": 5.42, "oxygen_bond_angstrom": 2.385, "share_of_its_oxygens_on_Si": 0.48, "share_of_its_oxygens_on_Hf": 0.59}, "Sc": {"effective_coordination_number": 5.17, "oxygen_bond_angstrom": 2.1, "share_of_its_oxygens_on_Si": 0.17, "share_of_its_oxygens_on_Hf": 0.92}}, "Si_O_Si_bridges": 43, "oxygens_on_one_Si": 11, "O_O_bonds": 0}, "structure_from_the_learned_potentials": {"cell_angstrom": [10.5, 10.5, 29.0], "elements": "Si O Si O O Si Si O Si O O O O Si O Si O O O O Si O Si O O Si Si Si O O O O Si O O Si O O O Si O O O Si O Si O O O O O O O Si Si O O O O O O O Si Si Si O Si O O Si O O Hf Hf Hf Hf Hf O O O Hf Hf O Hf Hf O O O O O O Hf O O O O O O Hf Hf O Hf O O O O O O Hf O O O Hf O Hf O Hf Hf O O O O O Hf O Hf O O O O O Hf Hf O Hf Hf O O O O O O O O O O Pr O Sc Pr O Pr Sc Pr O O O O O O O Pr O Pr", "tags": "11110010100100000000010111100001010100101010001010110011000111111111001122212222211122112112121211111212111212122212112122121212122112212111212211111111111111111111", "positions_angstrom": [[7.196, 4.81, 9.1], [5.309, 3.442, 12.619], [0.495, 1.726, 11.35], [0.035, 1.278, 12.835], [0.617, 8.298, 5.672], [5.634, 7.336, 8.352], [5.717, 4.82, 11.757], [6.863, 6.361, 8.802], [9.875, 10.434, 13.503], [8.092, 10.269, 7.748], [0.619, 5.64, 5.807], [4.805, 8.018, 9.581], [3.835, 1.949, 5.181], [0.667, 4.243, 6.637], [4.625, 6.351, 7.526], [8.202, 0.136, 6.153], [4.425, 3.103, 7.423], [7.179, 9.641, 5.341], [0.771, 4.534, 8.236], [8.822, 2.155, 8.382], [4.677, 1.736, 8.261], [5.973, 4.413, 10.169], [8.435, 2.931, 7.015], [2.645, 9.652, 9.338], [3.97, 2.545, 16.853], [2.603, 2.753, 9.848], [7.363, 0.367, 11.863], [1.352, 7.004, 6.267], [7.817, 1.752, 6.03], [5.42, 7.312, 5.18], [9.778, 3.491, 6.315], [0.432, 0.369, 10.374], [3.579, 0.453, 5.824], [6.725, 3.083, 14.955], [2.006, 3.444, 6.205], [3.28, 8.316, 10.04], [9.753, 10.49, 5.673], [1.272, 7.04, 7.901], [2.568, 4.363, 9.73], [5.799, 8.831, 5.746], [2.982, 8.682, 11.591], [2.869, 7.014, 5.719], [7.391, 1.825, 12.642], [7.788, 0.97, 8.796], [6.238, 1.427, 8.585], [0.658, 9.84, 6.169], [8.522, 4.724, 10.022], [2.009, 0.063, 5.615], [0.34, 5.764, 10.299], [0.725, 9.852, 7.778], [7.95, 0.558, 10.349], [8.544, 10.012, 12.663], [3.978, 0.544, 7.402], [3.627, 3.347, 6.027], [3.94, 6.643, 13.493], [1.777, 1.748, 8.771], [5.976, 8.555, 7.339], [4.214, 4.76, 5.428], [7.401, 4.099, 7.538], [2.426, 8.135, 16.512], [2.3, 6.445, 13.513], [4.073, 2.054, 9.738], [9.81, 4.664, 11.014], [1.534, 5.72, 9.106], [6.186, 2.422, 13.542], [4.511, 5.915, 12.106], [1.398, 0.16, 9.024], [4.742, 6.035, 14.775], [4.566, 9.791, 5.263], [4.319, 6.324, 5.923], [7.019, 7.386, 16.298], [2.081, 2.177, 11.334], [6.856, 4.316, 22.288], [9.444, 2.562, 23.387], [4.193, 9.565, 23.38], [2.425, 7.393, 18.369], [9.446, 9.562, 23.384], [8.297, 0.816, 23.812], [5.447, 6.063, 21.804], [2.726, 6.065, 21.999], [1.61, 4.316, 22.291], [5.466, 2.646, 19.638], [4.149, 4.049, 19.258], [0.335, 2.486, 19.619], [9.443, 6.061, 23.386], [5.488, 4.318, 23.763], [9.439, 2.627, 17.216], [8.758, 6.126, 18.706], [0.237, 7.818, 23.753], [3.887, 6.166, 17.687], [1.356, 4.238, 20.216], [1.61, 7.816, 22.283], [0.652, 10.374, 17.383], [8.296, 4.316, 23.815], [3.691, 7.674, 19.97], [0.236, 4.311, 23.761], [9.956, 5.258, 12.535], [1.371, 0.801, 20.239], [0.409, 9.751, 19.393], [2.789, 0.81, 17.273], [9.426, 3.911, 19.613], [6.859, 7.81, 22.285], [10.292, 7.496, 15.728], [2.723, 2.568, 22.003], [6.642, 0.758, 20.157], [2.506, 9.559, 18.739], [7.038, 5.382, 12.472], [0.198, 2.558, 21.805], [2.827, 4.174, 17.65], [7.978, 6.061, 21.993], [7.04, 7.985, 20.206], [5.444, 2.574, 21.803], [6.86, 0.815, 22.285], [2.723, 9.566, 21.991], [7.322, 9.68, 19.137], [5.486, 0.817, 23.752], [9.257, 0.729, 17.063], [4.226, 9.675, 19.934], [8.297, 7.808, 23.812], [2.331, 0.26, 15.37], [7.972, 2.567, 21.998], [3.046, 7.819, 23.81], [9.477, 0.769, 19.236], [4.194, 2.567, 23.389], [0.807, 7.738, 19.812], [1.607, 0.815, 22.285], [9.07, 8.964, 18.215], [3.046, 0.814, 23.811], [1.219, 5.728, 18.123], [0.195, 9.566, 21.799], [5.487, 7.816, 23.756], [8.823, 7.206, 17.023], [5.741, 1.676, 16.363], [3.046, 4.319, 23.82], [4.195, 6.066, 23.389], [10.465, 5.7, 19.742], [5.446, 9.561, 21.796], [1.682, 2.495, 18.091], [5.28, 1.278, 14.276], [6.7, 4.237, 20.16], [0.202, 6.061, 21.806], [6.508, 2.935, 17.849], [0.237, 0.81, 23.759], [7.969, 9.563, 22.003], [8.77, 5.228, 16.261], [0.507, 9.25, 13.466], [5.548, 6.177, 19.444], [5.879, 10.293, 11.945], [1.029, 9.261, 15.568], [3.823, 10.4, 12.946], [4.254, 8.261, 13.805], [0.965, 7.414, 11.957], [8.267, 4.038, 17.994], [4.803, 8.226, 16.13], [2.117, 4.348, 15.831], [5.5, 9.071, 18.547], [4.106, 1.064, 19.237], [7.28, 0.367, 17.208], [4.594, 0.058, 16.617], [10.211, 3.076, 10.94], [2.439, 6.907, 9.981], [6.962, 5.435, 14.692], [9.628, 0.132, 15.11], [0.492, 5.296, 14.951]]}, "structure_after_r2SCAN": {"cell_angstrom": [10.5, 10.5, 29.0], "elements": "Si O Si O O Si Si O Si O O O O Si O Si O O O O Si O Si O O Si Si Si O O O O Si O O Si O O O Si O O O Si O Si O O O O O O O Si Si O O O O O O O Si Si Si O Si O O Si O O Hf Hf Hf Hf Hf O O O Hf Hf O Hf Hf O O O O O O Hf O O O O O O Hf Hf O Hf O O O O O O Hf O O O Hf O Hf O Hf Hf O O O O O Hf O Hf O O O O O Hf Hf O Hf Hf O O O O O O O O O O Pr O Sc Pr O Pr Sc Pr O O O O O O O Pr O Pr", "tags": "11110010100100000000010111100001010100101010001010110011000111111111001122212222211122112112121211111212111212122212112122121212122112212111212211111111111111111111", "positions_angstrom": [[7.25, 4.815, 9.046], [5.771, 3.502, 12.619], [0.525, 1.702, 11.297], [0.155, 1.16, 12.78], [0.617, 8.298, 5.672], [5.634, 7.336, 8.352], [5.906, 4.826, 11.607], [6.863, 6.361, 8.802], [10.079, 10.242, 13.35], [8.092, 10.269, 7.748], [0.619, 5.64, 5.807], [4.814, 8.012, 9.58], [3.835, 1.949, 5.181], [0.667, 4.243, 6.637], [4.625, 6.351, 7.526], [8.202, 0.136, 6.153], [4.425, 3.103, 7.423], [7.179, 9.641, 5.341], [0.771, 4.534, 8.236], [8.822, 2.155, 8.382], [4.677, 1.736, 8.261], [6.064, 4.296, 10.065], [8.435, 2.931, 7.015], [2.683, 9.654, 9.3], [4.359, 2.116, 16.683], [2.62, 2.782, 9.788], [7.518, 0.115, 11.791], [1.352, 7.004, 6.267], [7.817, 1.752, 6.03], [5.42, 7.312, 5.18], [9.778, 3.491, 6.315], [0.483, 0.367, 10.324], [3.579, 0.453, 5.824], [7.136, 2.794, 14.825], [2.006, 3.444, 6.205], [3.289, 8.325, 10.018], [9.753, 10.49, 5.673], [1.272, 7.04, 7.901], [2.641, 4.39, 9.622], [5.799, 8.831, 5.746], [3.004, 8.657, 11.568], [2.869, 7.014, 5.719], [7.588, 1.598, 12.504], [7.788, 0.97, 8.796], [6.238, 1.427, 8.585], [0.658, 9.84, 6.169], [8.6, 4.74, 9.931], [2.009, 0.063, 5.615], [0.41, 5.676, 10.338], [0.725, 9.852, 7.778], [8.014, 0.398, 10.274], [8.749, 9.789, 12.542], [3.978, 0.544, 7.402], [3.627, 3.347, 6.027], [4.147, 6.331, 13.385], [1.81, 1.757, 8.717], [5.976, 8.555, 7.339], [4.214, 4.76, 5.428], [7.401, 4.099, 7.538], [2.754, 7.809, 16.292], [2.508, 6.13, 13.474], [4.079, 2.06, 9.735], [9.821, 4.592, 10.987], [1.561, 5.711, 9.082], [6.46, 2.276, 13.415], [4.57, 5.727, 11.918], [1.44, 0.166, 8.988], [5.096, 5.691, 14.541], [4.566, 9.791, 5.263], [4.319, 6.324, 5.923], [7.394, 6.911, 15.982], [2.049, 2.295, 11.27], [7.22, 3.858, 21.96], [9.808, 2.105, 23.058], [4.557, 9.107, 23.051], [2.797, 6.979, 18.088], [9.81, 9.105, 23.056], [8.661, 0.358, 23.484], [5.811, 5.606, 21.475], [3.089, 5.607, 21.671], [1.974, 3.858, 21.962], [5.787, 2.219, 19.324], [4.527, 3.67, 18.983], [0.599, 2.049, 19.255], [9.807, 5.604, 23.058], [5.851, 3.861, 23.434], [9.89, 2.17, 17.346], [9.118, 5.702, 18.433], [0.601, 7.36, 23.424], [4.279, 5.811, 17.394], [1.724, 3.778, 19.848], [1.974, 7.358, 21.954], [0.988, 9.975, 17.168], [8.659, 3.858, 23.486], [4.077, 7.246, 19.699], [0.6, 3.853, 23.432], [9.974, 5.083, 12.562], [1.7, 0.403, 19.911], [0.781, 9.297, 19.163], [3.143, 0.382, 17.043], [9.759, 3.54, 19.489], [7.223, 7.353, 21.956], [10.641, 7.105, 15.428], [3.086, 2.11, 21.674], [6.942, 0.279, 19.851], [2.882, 9.133, 18.505], [7.179, 5.608, 12.166], [0.562, 2.1, 21.476], [3.148, 3.735, 17.393], [8.341, 5.604, 21.664], [7.399, 7.526, 19.889], [5.808, 2.116, 21.475], [7.224, 0.358, 21.956], [3.086, 9.108, 21.663], [7.717, 9.233, 18.853], [5.85, 0.359, 23.423], [9.576, 0.297, 16.904], [4.643, 9.226, 19.625], [8.66, 7.351, 23.484], [2.592, -0.076, 15.128], [8.336, 2.11, 21.67], [3.41, 7.362, 23.481], [9.735, 0.19, 19.081], [4.557, 2.109, 23.061], [1.212, 7.29, 19.567], [1.971, 0.358, 21.957], [9.437, 8.508, 17.875], [3.41, 0.356, 23.482], [1.566, 5.335, 17.786], [0.559, 9.109, 21.47], [5.851, 7.358, 23.427], [9.184, 6.742, 16.717], [6.073, 1.274, 16.105], [3.41, 3.861, 23.491], [4.559, 5.608, 23.06], [10.841, 5.272, 19.442], [5.81, 9.104, 21.468], [2.045, 2.051, 17.793], [5.422, 1.236, 14.081], [7.096, 3.795, 19.807], [0.566, 5.603, 21.477], [6.896, 2.458, 17.605], [0.6, 0.353, 23.43], [8.333, 9.105, 21.674], [9.178, 4.77, 16.01], [0.713, 9.078, 13.296], [5.891, 5.754, 19.146], [6.082, 9.985, 11.974], [1.318, 8.898, 15.359], [4.042, 10.092, 13.075], [4.426, 7.93, 13.717], [1.152, 7.199, 11.979], [8.576, 3.64, 17.88], [5.177, 7.744, 15.94], [2.559, 3.895, 15.571], [5.877, 8.606, 18.211], [4.463, 0.619, 18.913], [7.614, -0.076, 16.978], [4.928, -0.376, 16.214], [10.125, 2.987, 10.926], [2.444, 6.912, 9.96], [7.367, 5.116, 14.336], [9.866, -0.124, 14.96], [0.818, 4.878, 14.758]]}, "notes_on_the_results": {"known_limit": "Where our DFT code holds a lanthanide's 4f shell in the core, it uses pslibrary's PAW files with an added f projector. That projector was set by agreement with VASP, so a repeat in VASP isn't wholly independent. "}, "run_times": ["melt and quench of 2 cells with the learned potential PET-MAD, 64 runs (164 atoms): 2,229 to 6,141 s each on 4 vCPUs (AMD EPYC, Intel Xeon).", "r²SCAN relaxation in our DFT code, 128 runs (164 atoms): 141 to 1,591 s each on 16 vCPUs (AMD EPYC, Intel Xeon).", "HSE06 single point in our DFT code, 4 runs (164 atoms): 401 to 1,098 s each on 16 vCPUs (AMD EPYC, Intel Xeon)."]}